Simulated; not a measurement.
{"formula": "Ti3Mo2Pt", "space_group": "Cmmm", "property": "plasma frequency and Fermi velocity", "method": {"name": "r²SCAN", "program": "The DFT code and BoltzTraP2 26.3.1", "known_error": "In our tests on 28 metals, its plasma frequencies missed the measured ones by 13% in the median and were mostly too high, most of all in the magnets Fe and FeSn, at 1.7 and 2.6 times the measured."}, "notes": ["BoltzTraP2 interpolated the bands from 3381 irreducible k-points. The sums over the Fermi surface are at 300 K, without spin–orbit coupling. The plasma frequency is Drude's, unscreened. All electrons are taken to have one mean free path λ, which isn't calculated. Correlations that make electrons heavier are left out."], "structure": {"cell": {"a": 4.438, "b": 13.329, "c": 6.294}, "sites": [["Ti", "4k", 0, 0, 0.2468], ["Ti", "8n", 0, 0.3345, 0.2442], ["Mo", "2b", 0.5, 0, 0], ["Mo", "2c", 0.5, 0, 0.5], ["Mo", "4i", 0, 0.1683, 0], ["Pt", "4j", 0, 0.1662, 0.5]], "relaxed_in": "r²SCAN", "starting_structure": "a calculated one from the Alexandria database"}, "values": {"plasma_frequency_eV": 4.28, "rms_fermi_velocity_1e5_m_per_s": 3.91, "resistivity_times_mean_free_path_1e-16_ohm_m2": 11.2, "lowest_plasma_frequency_eV": 3.84, "highest_plasma_frequency_eV": 4.68, "resistivity_times_mean_free_path_along_best_axis_1e-16_ohm_m2": 10.3, "resistivity_times_mean_free_path_along_worst_axis_1e-16_ohm_m2": 12.9}, "ground_state": {"method": "r²SCAN", "program": "dft", "energy_above_hull_meV_per_atom": 41, "magnetic_order": "none"}, "notes_on_the_results": {"notes": ["The plasma frequency is 4.68 eV along c, 4.29 along a and 3.84 along b, with a root mean square of 4.28. On their own k-mesh, these sums have 0.71 states per eV and atom at the Fermi level.", "The resistivity times λ is 10.3 × 10⁻¹⁶ Ω m² along c, 10.6 along a and 12.9 along b, with a harmonic mean of 11.2."]}, "run_times": {"this_property": ["r²SCAN single point with band energies, 12 runs (12 atoms, 270 k-points): from 10 s (bands at 83 k-points) to 34 s (bands at 1,127 k-points) on 16 vCPUs (AMD EPYC), summing to 4.5 min.", "BoltzTraP2, band interpolation and Boltzmann transport, 4 runs (12 atoms): from 5 s (8 bands, 83 irreducible k-points) to 16 s (10 bands, 1,222 irreducible k-points) on 4 vCPUs (AMD EPYC), summing to 33 s.", "BoltzTraP2, band interpolation and Boltzmann transport (12 atoms, 10 bands, 3,381 irreducible k-points): 47 s on 32 vCPUs (AMD EPYC).", "Together these used 98 vCPU-minutes."]}}